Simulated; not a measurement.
{"series": "Monolayers of CuInP₂S₆'s type, with Cu, Y and X", "what_changes": "the element X", "about": "These values are gathered from the members' own records, and the series may have further members that aren't given here. A pair of members is compared in the methods that have both. The methods disagree on it if two put it in opposite orders, each by more than any stated margin, and it's otherwise too close to tell if one is within that margin. Signs are counted likewise. A percentage is null where the mean size is within the margin. Agreement between methods doesn't show that they're right.", "quantities": [{"quantity": "the size of the polarisation, in pC/m", "methods_and_checks": ["Plane-wave PAW DFT in VASP, for free-standing layers with static nuclei, each in its method's own structure. Any values in HSE06 or the RPA are instead single points on the r²SCAN+rVV10 structures. Each layer's type of structure is assumed, and it may never have been made in that form. The cell is hexagonal, with 10 atoms. The polar shift is the height of the mobile ion (Cu or Ag) over the middle of the chalcogens' two planes. The barrier is the top of the path over the polar form, with that form's lattice held. Polarisations, energies and gaps weren't checked against measurements. r²SCAN+rVV10's polar displacements are 21% off those measured in bulk crystals."], "members": [{"member": "CuYP₂Se₆", "note": "In r²SCAN+rVV10, r²SCAN, PBEsol and LDA another form lies lower. In r²SCAN+rVV10, PBEsol and LDA its path has a deeper well, and so a climb that is greater than the barrier.", "r²SCAN+rVV10": 3.35, "r²SCAN": 3.67, "PBEsol": 2.21, "LDA": 1.97, "HSE06": 3.48}, {"member": "CuYP₂S₆", "note": "In r²SCAN+rVV10, r²SCAN, PBEsol and LDA another form lies lower.", "r²SCAN+rVV10": 4.3, "r²SCAN": 4.7, "PBEsol": 3.44, "LDA": 2.93, "HSE06": 4.5}], "agreement": {"margin": 0.1, "all methods": {"on_each_member's_sign": {"agree": 2, "disagree": 0}, "on_each_pair's_order": {"agree": 1, "disagree": 0}}, "r²SCAN against r²SCAN+rVV10": {"on_each_member's_sign": {"agree": 2, "disagree": 0}, "on_each_pair's_order": {"agree": 1, "disagree": 0}, "mean_difference": 0.36, "mean_absolute_difference_as_percent_of_the_mean_size": 9.4, "mean_absolute_difference_in_changes_between_members_as_percent_of_their_mean_size": 8.4}, "PBEsol against r²SCAN+rVV10": {"on_each_member's_sign": {"agree": 2, "disagree": 0}, "on_each_pair's_order": {"agree": 1, "disagree": 0}, "mean_difference": -1.0, "mean_absolute_difference_as_percent_of_the_mean_size": 26.1, "mean_absolute_difference_in_changes_between_members_as_percent_of_their_mean_size": 29.5}, "LDA against r²SCAN+rVV10": {"on_each_member's_sign": {"agree": 2, "disagree": 0}, "on_each_pair's_order": {"agree": 1, "disagree": 0}, "mean_difference": -1.38, "mean_absolute_difference_as_percent_of_the_mean_size": 35.9, "mean_absolute_difference_in_changes_between_members_as_percent_of_their_mean_size": 1.1}, "HSE06 against r²SCAN+rVV10": {"on_each_member's_sign": {"agree": 2, "disagree": 0}, "on_each_pair's_order": {"agree": 1, "disagree": 0}, "mean_difference": 0.165, "mean_absolute_difference_as_percent_of_the_mean_size": 4.3, "mean_absolute_difference_in_changes_between_members_as_percent_of_their_mean_size": 7.4}}}, {"quantity": "the barrier to uniform reversal with the lattice held, in meV per cell", "methods_and_checks": ["Plane-wave PAW DFT in VASP, for free-standing layers with static nuclei, each in its method's own structure. Any values in HSE06 or the RPA are instead single points on the r²SCAN+rVV10 structures. Each layer's type of structure is assumed, and it may never have been made in that form. The cell is hexagonal, with 10 atoms. The polar shift is the height of the mobile ion (Cu or Ag) over the middle of the chalcogens' two planes. The barrier is the top of the path over the polar form, with that form's lattice held. Polarisations, energies and gaps weren't checked against measurements. r²SCAN+rVV10's polar displacements are 21% off those measured in bulk crystals."], "members": [{"member": "CuYP₂Se₆", "note": "In r²SCAN+rVV10, r²SCAN, PBEsol and LDA another form lies lower. In r²SCAN+rVV10, PBEsol and LDA its path has a deeper well, and so a climb that is greater than the barrier.", "r²SCAN+rVV10": 36.42, "r²SCAN": 60.92, "PBEsol": 10.13, "LDA": 9.7, "HSE06": 40.81}, {"member": "CuYP₂S₆", "note": "In r²SCAN+rVV10, r²SCAN, PBEsol and LDA another form lies lower.", "r²SCAN+rVV10": 134.56, "r²SCAN": 168.33, "PBEsol": 107.92, "LDA": 109.69, "HSE06": 145.72}], "agreement": {"margin": 0.5, "all methods": {"on_each_member's_sign": {"agree": 2, "disagree": 0}, "on_each_pair's_order": {"agree": 1, "disagree": 0}}, "r²SCAN against r²SCAN+rVV10": {"on_each_member's_sign": {"agree": 2, "disagree": 0}, "on_each_pair's_order": {"agree": 1, "disagree": 0}, "mean_difference": 29.1, "mean_absolute_difference_as_percent_of_the_mean_size": 34.1, "mean_absolute_difference_in_changes_between_members_as_percent_of_their_mean_size": 9.4}, "PBEsol against r²SCAN+rVV10": {"on_each_member's_sign": {"agree": 2, "disagree": 0}, "on_each_pair's_order": {"agree": 1, "disagree": 0}, "mean_difference": -26.5, "mean_absolute_difference_as_percent_of_the_mean_size": 31.0, "mean_absolute_difference_in_changes_between_members_as_percent_of_their_mean_size": 0.4}, "LDA against r²SCAN+rVV10": {"on_each_member's_sign": {"agree": 2, "disagree": 0}, "on_each_pair's_order": {"agree": 1, "disagree": 0}, "mean_difference": -25.8, "mean_absolute_difference_as_percent_of_the_mean_size": 30.2, "mean_absolute_difference_in_changes_between_members_as_percent_of_their_mean_size": 1.9}, "HSE06 against r²SCAN+rVV10": {"on_each_member's_sign": {"agree": 2, "disagree": 0}, "on_each_pair's_order": {"agree": 1, "disagree": 0}, "mean_difference": 7.77, "mean_absolute_difference_as_percent_of_the_mean_size": 9.1, "mean_absolute_difference_in_changes_between_members_as_percent_of_their_mean_size": 6.9}}}, {"quantity": "the energy with no polar shift over the polar form's, on that form's lattice, in meV per cell", "methods_and_checks": ["Plane-wave PAW DFT in VASP, for free-standing layers with static nuclei, each in its method's own structure. Any values in HSE06 or the RPA are instead single points on the r²SCAN+rVV10 structures. Each layer's type of structure is assumed, and it may never have been made in that form. The cell is hexagonal, with 10 atoms. The polar shift is the height of the mobile ion (Cu or Ag) over the middle of the chalcogens' two planes. The barrier is the top of the path over the polar form, with that form's lattice held. Polarisations, energies and gaps weren't checked against measurements. r²SCAN+rVV10's polar displacements are 21% off those measured in bulk crystals."], "members": [{"member": "CuYP₂Se₆", "note": "In r²SCAN+rVV10, r²SCAN, PBEsol and LDA another form lies lower. In r²SCAN+rVV10, PBEsol and LDA its path has a deeper well, and so a climb that is greater than the barrier.", "r²SCAN+rVV10": 65.16, "r²SCAN": 105.47, "PBEsol": 36.34, "LDA": 40.36, "HSE06": 56.81}, {"member": "CuYP₂S₆", "note": "In r²SCAN+rVV10, r²SCAN, PBEsol and LDA another form lies lower.", "r²SCAN+rVV10": 179.18, "r²SCAN": 228.29, "PBEsol": 144.36, "LDA": 134.68, "HSE06": 167.0}], "agreement": {"margin": 0.5, "all methods": {"on_each_member's_sign": {"agree": 2, "disagree": 0}, "on_each_pair's_order": {"agree": 1, "disagree": 0}}, "r²SCAN against r²SCAN+rVV10": {"on_each_member's_sign": {"agree": 2, "disagree": 0}, "on_each_pair's_order": {"agree": 1, "disagree": 0}, "mean_difference": 44.7, "mean_absolute_difference_as_percent_of_the_mean_size": 36.6, "mean_absolute_difference_in_changes_between_members_as_percent_of_their_mean_size": 7.7}, "PBEsol against r²SCAN+rVV10": {"on_each_member's_sign": {"agree": 2, "disagree": 0}, "on_each_pair's_order": {"agree": 1, "disagree": 0}, "mean_difference": -31.8, "mean_absolute_difference_as_percent_of_the_mean_size": 26.0, "mean_absolute_difference_in_changes_between_members_as_percent_of_their_mean_size": 5.3}, "LDA against r²SCAN+rVV10": {"on_each_member's_sign": {"agree": 2, "disagree": 0}, "on_each_pair's_order": {"agree": 1, "disagree": 0}, "mean_difference": -34.6, "mean_absolute_difference_as_percent_of_the_mean_size": 28.4, "mean_absolute_difference_in_changes_between_members_as_percent_of_their_mean_size": 17.3}, "HSE06 against r²SCAN+rVV10": {"on_each_member's_sign": {"agree": 2, "disagree": 0}, "on_each_pair's_order": {"agree": 1, "disagree": 0}, "mean_difference": -10.3, "mean_absolute_difference_as_percent_of_the_mean_size": 8.4, "mean_absolute_difference_in_changes_between_members_as_percent_of_their_mean_size": 3.4}}}, {"quantity": "the polar shift, in Å", "methods_and_checks": ["Plane-wave PAW DFT in VASP, for free-standing layers with static nuclei, each in its method's own structure. Any values in HSE06 or the RPA are instead single points on the r²SCAN+rVV10 structures. Each layer's type of structure is assumed, and it may never have been made in that form. The cell is hexagonal, with 10 atoms. The polar shift is the height of the mobile ion (Cu or Ag) over the middle of the chalcogens' two planes. The barrier is the top of the path over the polar form, with that form's lattice held. Polarisations, energies and gaps weren't checked against measurements. r²SCAN+rVV10's polar displacements are 21% off those measured in bulk crystals."], "members": [{"member": "CuYP₂Se₆", "note": "In r²SCAN+rVV10, r²SCAN, PBEsol and LDA another form lies lower. In r²SCAN+rVV10, PBEsol and LDA its path has a deeper well, and so a climb that is greater than the barrier.", "r²SCAN+rVV10": 1.182, "r²SCAN": 1.243, "PBEsol": 1.084, "LDA": 1.115}, {"member": "CuYP₂S₆", "note": "In r²SCAN+rVV10, r²SCAN, PBEsol and LDA another form lies lower.", "r²SCAN+rVV10": 1.26, "r²SCAN": 1.306, "PBEsol": 1.24, "LDA": 1.238}], "agreement": {"margin": 0.01, "all methods": {"on_each_member's_sign": {"agree": 2, "disagree": 0}, "on_each_pair's_order": {"agree": 1, "disagree": 0}}, "r²SCAN against r²SCAN+rVV10": {"on_each_member's_sign": {"agree": 2, "disagree": 0}, "on_each_pair's_order": {"agree": 1, "disagree": 0}, "mean_difference": 0.0535, "mean_absolute_difference_as_percent_of_the_mean_size": 4.4, "mean_absolute_difference_in_changes_between_members_as_percent_of_their_mean_size": 19.2}, "PBEsol against r²SCAN+rVV10": {"on_each_member's_sign": {"agree": 2, "disagree": 0}, "on_each_pair's_order": {"agree": 1, "disagree": 0}, "mean_difference": -0.059, "mean_absolute_difference_as_percent_of_the_mean_size": 4.8, "mean_absolute_difference_in_changes_between_members_as_percent_of_their_mean_size": 100.0}, "LDA against r²SCAN+rVV10": {"on_each_member's_sign": {"agree": 2, "disagree": 0}, "on_each_pair's_order": {"agree": 1, "disagree": 0}, "mean_difference": -0.0445, "mean_absolute_difference_as_percent_of_the_mean_size": 3.6, "mean_absolute_difference_in_changes_between_members_as_percent_of_their_mean_size": 57.7}}}, {"quantity": "the gap, in eV", "methods_and_checks": ["Plane-wave PAW DFT in VASP, for free-standing layers with static nuclei, each in its method's own structure. Any values in HSE06 or the RPA are instead single points on the r²SCAN+rVV10 structures. Each layer's type of structure is assumed, and it may never have been made in that form. The cell is hexagonal, with 10 atoms. The polar shift is the height of the mobile ion (Cu or Ag) over the middle of the chalcogens' two planes. The barrier is the top of the path over the polar form, with that form's lattice held. Polarisations, energies and gaps weren't checked against measurements. r²SCAN+rVV10's polar displacements are 21% off those measured in bulk crystals."], "members": [{"member": "CuYP₂Se₆", "note": "In r²SCAN+rVV10, r²SCAN, PBEsol and LDA another form lies lower. In r²SCAN+rVV10, PBEsol and LDA its path has a deeper well, and so a climb that is greater than the barrier.", "r²SCAN+rVV10": 1.696, "r²SCAN": 1.766, "PBEsol": 1.286, "PBEsol with spin–orbit coupling": 1.249, "LDA": 1.266, "HSE06": 2.441}, {"member": "CuYP₂S₆", "note": "In r²SCAN+rVV10, r²SCAN, PBEsol and LDA another form lies lower.", "r²SCAN+rVV10": 2.261, "r²SCAN": 2.325, "PBEsol": 1.875, "PBEsol with spin–orbit coupling": 1.847, "LDA": 1.808, "HSE06": 3.157}], "agreement": {"margin": 0.02, "all methods": {"on_each_member's_sign": {"agree": 2, "disagree": 0}, "on_each_pair's_order": {"agree": 1, "disagree": 0}}, "r²SCAN against r²SCAN+rVV10": {"on_each_member's_sign": {"agree": 2, "disagree": 0}, "on_each_pair's_order": {"agree": 1, "disagree": 0}, "mean_difference": 0.067, "mean_absolute_difference_as_percent_of_the_mean_size": 3.4, "mean_absolute_difference_in_changes_between_members_as_percent_of_their_mean_size": 1.1}, "PBEsol against r²SCAN+rVV10": {"on_each_member's_sign": {"agree": 2, "disagree": 0}, "on_each_pair's_order": {"agree": 1, "disagree": 0}, "mean_difference": -0.398, "mean_absolute_difference_as_percent_of_the_mean_size": 20.1, "mean_absolute_difference_in_changes_between_members_as_percent_of_their_mean_size": 4.2}, "PBEsol with spin–orbit coupling against r²SCAN+rVV10": {"on_each_member's_sign": {"agree": 2, "disagree": 0}, "on_each_pair's_order": {"agree": 1, "disagree": 0}, "mean_difference": -0.43, "mean_absolute_difference_as_percent_of_the_mean_size": 21.8, "mean_absolute_difference_in_changes_between_members_as_percent_of_their_mean_size": 5.8}, "LDA against r²SCAN+rVV10": {"on_each_member's_sign": {"agree": 2, "disagree": 0}, "on_each_pair's_order": {"agree": 1, "disagree": 0}, "mean_difference": -0.442, "mean_absolute_difference_as_percent_of_the_mean_size": 22.3, "mean_absolute_difference_in_changes_between_members_as_percent_of_their_mean_size": 4.1}, "HSE06 against r²SCAN+rVV10": {"on_each_member's_sign": {"agree": 2, "disagree": 0}, "on_each_pair's_order": {"agree": 1, "disagree": 0}, "mean_difference": 0.82, "mean_absolute_difference_as_percent_of_the_mean_size": 41.5, "mean_absolute_difference_in_changes_between_members_as_percent_of_their_mean_size": 26.7}}}]}